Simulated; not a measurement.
{"formula": "GeSe", "space_group": "Pnma", "property": "the electronic and static permittivities, Born charges and optical vibrations at Γ", "method": {"name": "the dielectric response, starting from the crystal as relaxed in HSEsol", "program": "our DFT code", "run_in": "HSEsol", "by_quantity": ["birefringence: HSEsol, of the electrons alone, at long wavelengths; in size", "refractive index: HSEsol, of the electrons alone, at long wavelengths"], "in_general": "Perturbation theory gives the electronic permittivity and, except in most magnets, the Born charges. Where it can't take the ground state's functional, another stands in. Harmonic vibrations give the ions' part. Against measurements, r²SCAN's electronic permittivity was typically 5% off (HSE06's 2%), at worst 31% high or 66% low, and the top frequency 3%. Across 120 crystals, r²SCAN's static permittivity was typically 4% off below 20, and 21% above. Our DFT code gives the electrons' response and force constants. A repeat uses VASP. Our own scripts take slopes where runs give only forces or Berry phases, impose symmetry and sum rules, find the modes, and apply Gonze and Lee's formulas.", "caveats": ["Our DFT code calculated the response to a field and the vibrations at Γ by perturbation theory in HSEsol, for the relaxed crystal. The force constants come from a coarser k-mesh than usual, and are corrected by the change that r²SCAN shows between the two. The field's k-mesh was a little too coarse. So the response is corrected by two thirds of the change that r²SCAN shows from that mesh to a converged one, since HSE06's electronic permittivity changed by about that share in our tests."]}, "values": {"electronic_permittivity": 14.16, "static_permittivity": 23.0, "refractive_index": 3.764, "birefringence": 0.184, "lowest_optical_vibration_at_Γ_in_cm⁻¹": 40, "highest_vibration_at_Γ_without_the_longitudinal_shift_in_cm⁻¹": 237, "highest_vibration_at_Γ_with_the_longitudinal_shift_in_cm⁻¹": 237}, "structure": {"cell": {"a": 10.746, "b": 3.797, "c": 4.407}, "sites": [["Ge", "4c", 0.1215, 0.25, 0.1145], ["Se", "4c", 0.3531, 0.25, 0.9965]], "relaxed_in": "HSEsol", "starting_structure": "a measured one from the Crystallography Open Database"}, "notes_on_the_results": {"notes": ["Our DFT code calculated the response to a field and the vibrations at Γ by perturbation theory in HSEsol, for the relaxed crystal. The force constants come from a coarser k-mesh than usual, and are corrected by the change that r²SCAN shows between the two. The field's k-mesh was a little too coarse. So the response is corrected by two thirds of the change that r²SCAN shows from that mesh to a converged one, since HSE06's electronic permittivity changed by about that share in our tests. Uncorrected, its mean is 13.84.", "Electronic permittivity ε∞, with the ions held: 13.69 along a, 15.08 along b and 13.72 along c, with a mean of 14.16. Well below the gap and above the vibrations, the mean gives a refractive index of 3.764, and the birefringence is 0.184. Light that passes straight through the layers has indices of 3.704 and 3.884, which differ by 0.179.", "Born charges in e, as means over directions: Ge +2.95 (principal values +2.38, +3.15 and +3.31), Se −2.95 (principal values −3.55, −3.31 and −1.98).", "Static permittivity, with the ions free and the cell held: 21.5 along a, 27.1 along b and 20.4 along c, with a mean of 23.0. For a field straight across the layers it is 21.5. Of the 8.81 that the ions add to the mean, 3.99 comes from the vibration at 162 cm⁻¹ (kinetic energy 52% Ge and 48% Se), 2.02 from that at 185 cm⁻¹ (50% Se and 50% Ge) and 1.60 from that at 198 cm⁻¹ (53% Ge and 47% Se). The lowest vibration that adds 0.1 or more is at 84 cm⁻¹ (53% Se and 47% Ge), and adds 0.37. The polar vibrations' mean frequency, weighted by what each adds and taken over inverse squares, is 156 cm⁻¹.", "Optical vibrations at Γ, without the longitudinal shift, run from 40 to 237 cm⁻¹, and number 21. The lowest one's kinetic energy is 51% Ge and 49% Se, and the highest one's 50% Se and 50% Ge. With the field that a long polar wave brings, the polar vibrations reach 234 cm⁻¹ at most, so the highest frequency is still the 237 of one that isn't polar."]}, "run_times": {"this_calculation": ["Our DFT code, HSEsol DFPT Γ-point phonons with their ground state (8 atoms, 36 k-points): 6.1 min on 16 vCPUs (Intel Xeon).", "Our DFT code, r²SCAN DFPT Γ-point phonons with their ground state (8 atoms, 36 k-points): 70 s on 4 vCPUs (AMD EPYC).", "Our DFT code, r²SCAN DFPT Γ-point phonons with their ground state (8 atoms, 120 k-points): 70 s on 16 vCPUs (AMD EPYC).", "Our DFT code, HSEsol single point (8 atoms, 50 k-points): 34 s on 16 vCPUs (AMD EPYC).", "Our DFT code, HSEsol DFPT permittivity and Born charges with their ground state (8 atoms, 50 k-points): 12 min on 16 vCPUs (AMD EPYC).", "Our DFT code, HSEsol DFPT permittivity and Born charges with their ground state (8 atoms, 216 k-points): 42 min on 32 vCPUs (Intel Xeon).", "Our DFT code, r²SCAN DFPT permittivity and Born charges with their ground state (8 atoms, 50 k-points): 3.2 min on 4 vCPUs (Intel Xeon).", "Our DFT code, r²SCAN DFPT permittivity and Born charges with their ground state (8 atoms, 120 k-points, 2,200-point non-uniform k-mesh for the field's response in a reduced basis): 9.9 min on 32 vCPUs (Intel Xeon).", "Our DFT code, r²SCAN DFPT permittivity and Born charges with their ground state (8 atoms, 216 k-points): 2.7 min on 16 vCPUs (AMD EPYC).", "Together these used 34 vCPU-hours."]}}